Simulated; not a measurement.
{"formula": "Mg2Pt3O8", "space_group": "R-3m", "property": "large polarons", "method": {"name": "r²SCAN, by Fröhlich's model and Feynman's solution of it, from the band masses, the Born charges and the vibrations at Γ", "program": "dft", "known_error": "In our tests on six simple semiconductors and halides, the electrons' coupling lay within 20% of the value that follows from measurements in five (listed by Devreese, arXiv:cond-mat/0004497) and was half of it in CuCl (whose measured phonon we took from memory), and holes, edges of d or f bands and compounds of Pb, Bi or Po weren't tested."}, "notes": ["Spin–orbit coupling is left out. Where an edge is made of the levels of Pt, other than s levels, it can change that carrier's mass severalfold, and the other values change with the mass.", "Masses are in electron masses, at the polar phonons' energy from each band edge, and α is the Fröhlich coupling. The model leaves out short-range forces, which can trap a carrier whatever its α.", "Here k is in the reciprocal vectors of the cell that is given.", "The remaining notes are on the crystal's structure and ground state.", "In our tests on compounds of Rh, Ir, Pd, Pt or Au with oxygen or a halogen, the gap in r²SCAN was typically 30 to 50% narrower than HSE06's, which may itself be too wide."], "caution": "Some of these results are doubtful; see the notes after them.", "values": {"electron_frohlich_coupling": 1.2, "electron_polaron_binding_meV": 76, "electron_polaron_mass_m_e": 1.2, "hole_frohlich_coupling": 1.94, "hole_polaron_binding_meV": 125, "hole_polaron_mass_m_e": 4.0, "mean_longitudinal_polar_phonon_meV": 63}, "structure": {"cell": {"a": 6.018, "c": 14.593}, "sites": [["Mg", "6c", 0, 0, 0.353], ["Pt", "9d", 0.5, 0, 0.5], ["O", "6c", 0, 0, 0.0983], ["O", "18h", 0.1521, 0.8479, 0.2457]], "relaxed_in": "r²SCAN", "starting_structure": "a calculated one, made by putting other elements into a structure from the Materials Project or the Crystallography Open Database and relaxing it with the learned potential PET-OMat"}, "ground_state": {"method": "r²SCAN", "program": "dft", "energy_above_hull_meV_per_atom": 27, "magnetic_order": "none"}, "notes_on_the_results": {"notes": ["ε∞ is 5.38 and ε₀ is 9.44, and 1/ε∞ − 1/ε₀, as a mean over directions, is 0.0823. The longitudinal polar modes that screen most lie between 34 and 84 meV.", "Electrons, at a point near k = (0, 0.44, 0.09): the conductivity mass is 0.94, and α uses ⟨√m⟩² = 0.92. Summed over the polar modes, α is 1.20, and with a mean phonon of 63 meV the length √(ħ/2mω) is 8.1 Å. The polaron is bound by 76.1 meV, and its mass is 1.2.", "Holes, at a point near k = (0.39, 0, 1.17): the conductivity mass is 2.7, and α uses ⟨√m⟩² = 2.4. Summed over the polar modes, α is 1.94, and with a mean phonon of 63 meV the length √(ħ/2mω) is 5.0 Å. The polaron is bound by 125 meV, and its mass is 4.0. So heavy a carrier, with so short a length, may really be a small polaron, which this model doesn't describe.", "Each band within 0.12 eV of an edge is calculated out to 0.4 Å⁻¹ from it, and interpolated smoothly between the calculated directions. The conductivity mass is from the carriers' mean squared speed in those bands, by Boltzmann's weights. Their kT is set to two fifths of the phonons' energy, so that a parabolic band's current would be carried at that energy.", "For the coupling and the range of masses, a band is taken as a parabola in each direction, which understates α and the polaron's mass where it flattens further out. Where it doesn't reach the phonons' energy, the parabola is fitted where it comes nearest to that, and is rough. In the coupling, a split-off band counts by its Boltzmann factor at 300 K, or is left out if it's over 0.04 eV away and flat in some direction. A polaron's mass is the conductivity mass times the factor that Feynman's whole solution gives for the ellipsoid that best fits its band."]}, "run_times": {"this_property": ["r²SCAN DFPT Γ-point phonons, permittivity and Born charges with their ground state (13 atoms, 98 k-points, further k-points of its own for the field's response): 28 s on 16 vCPUs (Intel Xeon).", "r²SCAN single point with band energies, 2 runs (13 atoms, 4×4×4 k-mesh, bands at 204 k-points): 7 to 9 s each on 16 vCPUs (Intel Xeon).", "r²SCAN single point with band energies, 3 runs (13 atoms, 4×4×4 k-mesh): from 5 s (bands at 1 k-point) to 6 s (bands at 3 k-points) on 4 vCPUs (Intel Xeon), summing to 16 s.", "Together these used 13 vCPU-minutes."]}}